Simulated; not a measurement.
{"series": "Responses to fields and strains: Fluorite oxides with 4 C on cation sites, in a cell of 32 formula units, stress-free", "what_changes": "the host", "about": "These values are gathered from the members' own records, and the series may have further members that aren't given here. A pair of members is compared in the methods that have both. The methods disagree on it if two put it in opposite orders, each by more than any stated margin, and it's otherwise too close to tell if one is within that margin. Signs are counted likewise. A percentage is null where the mean size is within the margin. Agreement between methods doesn't show that they're right.", "quantities": [{"quantity": "the monoclinic phase's mean static permittivity", "methods_and_checks": ["DFT, for one domain at 0 K, from structures that the learned potential PET-MAD proposed. Each functional has its own relaxations. Against measurements, the static permittivity of stress-free cells in r²SCAN+rVV10 had errors of −31 to +145% (8 values) in HfO2 and its alloys and −11 to +27% (6 values) in ZrO2 and its alloys."], "members": [{"member": "Hf0.5Zr0.5O2", "r²SCAN+rVV10": 15.7, "r²SCAN": 16.1, "PBEsol": 16.5, "LDA": 15.6, "HSE06": 15.6}, {"member": "HfO2", "r²SCAN+rVV10": 15.9, "r²SCAN": 16.3, "PBEsol": 16.7, "LDA": 15.9}, {"member": "ZrO2", "r²SCAN+rVV10": 16.7, "r²SCAN": 17.2, "PBEsol": 17.6, "LDA": 16.5, "HSE06": 16.7}], "agreement": {"margin": 0.2, "all methods": {"on_each_member's_sign": {"agree": 3, "disagree": 0}, "on_each_pair's_order": {"agree": 2, "disagree": 0, "too_close_to_tell": 1}}, "r²SCAN against r²SCAN+rVV10": {"on_each_member's_sign": {"agree": 3, "disagree": 0}, "on_each_pair's_order": {"agree": 2, "disagree": 0, "too_close_to_tell": 1}, "mean_difference": 0.433, "mean_absolute_difference_as_percent_of_the_mean_size": 2.7, "mean_absolute_difference_in_changes_between_members_as_percent_of_their_mean_size": 10.0}, "PBEsol against r²SCAN+rVV10": {"on_each_member's_sign": {"agree": 3, "disagree": 0}, "on_each_pair's_order": {"agree": 2, "disagree": 0, "too_close_to_tell": 1}, "mean_difference": 0.833, "mean_absolute_difference_as_percent_of_the_mean_size": 5.2, "mean_absolute_difference_in_changes_between_members_as_percent_of_their_mean_size": 10.0}, "LDA against r²SCAN+rVV10": {"on_each_member's_sign": {"agree": 3, "disagree": 0}, "on_each_pair's_order": {"agree": 2, "disagree": 0, "too_close_to_tell": 1}, "mean_difference": -0.1, "mean_absolute_difference_as_percent_of_the_mean_size": 0.6, "mean_absolute_difference_in_changes_between_members_as_percent_of_their_mean_size": 20.0}, "HSE06 against r²SCAN+rVV10": {"on_each_member's_sign": {"agree": 2, "disagree": 0}, "on_each_pair's_order": {"agree": 1, "disagree": 0}, "mean_difference": -0.05, "mean_absolute_difference_as_percent_of_the_mean_size": 0.3, "mean_absolute_difference_in_changes_between_members_as_percent_of_their_mean_size": 10.0}}}]}